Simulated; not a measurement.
{"formula": "GeTa2O6", "space_group": "Cc", "property": "relaxed structure and formation energy", "method": {"name": "r²SCAN", "program": "dft", "known_error": "On oxides and halides in our tests, it missed measured formation enthalpies by 0.07 eV per atom and volumes by 1% on average. Its competing phases and elements may have used any of our builds. Put on one zero, their energies agreed within 0.13 meV per atom in nine of ten, but about one magnetic run in fifty ended in another state."}, "notes": ["A learned potential took the relaxation's first steps, and DFT finished it. No distortion of lower symmetry was looked for, except any that an order of spins or orbitals brings, so the crystal may be unstable against one.", "The values with spin–orbit coupling rest on a further run, with no atom moved. All the others leave it out.", "The hull is built from a list of measured and predicted phases of these elements, in the same method. Most of those were relaxed by a learned potential and then loosely by DFT, which in a few left the potential's cell as it was.", "In our tests the cohesive energies of 22 transition metals missed by 0.4 eV per atom on average, and a compound carries its elements' errors in proportion.", "A label such as Ta1 counts that element's sites, in the structure's order.", "Our list of phases has no other structure of this formula, so none was compared.", "The gap in r²SCAN is typically 20 to 30% too narrow, by our tests."], "structure": {"cell": {"a": 16.9, "b": 4.856, "c": 5.547, "beta": 90.03}, "sites": [["Ge", "4a", 0, 0.1912, 0], ["Ta", "4a", 0.1637, 0.2474, 0.3718], ["Ta", "4a", 0.3268, 0.2544, 0.0341], ["O", "4a", 0.0618, 0.0775, 0.2991], ["O", "4a", 0.1348, 0.4578, 0.6354], ["O", "4a", 0.2103, 0.0627, 0.0495], ["O", "4a", 0.2738, 0.436, 0.3448], ["O", "4a", 0.3502, 0.044, 0.7607], ["O", "4a", 0.4235, 0.4244, 0.0804]], "relaxed_in": "r²SCAN", "before_relaxation": {"source": "a guess, made by putting other elements into another crystal's structure, and relaxing or resizing it with learned potentials", "space_group": "Cc", "cell": {"a": 16.906, "b": 4.848, "c": 5.532, "beta": 90.58}, "sites": [["Ge", "4a", 0, 0.1914, 0], ["Ta", "4a", 0.1642, 0.2465, 0.3747], ["Ta", "4a", 0.3279, 0.2548, 0.0383], ["O", "4a", 0.0622, 0.0761, 0.3019], ["O", "4a", 0.1353, 0.4589, 0.6375], ["O", "4a", 0.2108, 0.0627, 0.0527], ["O", "4a", 0.2752, 0.4362, 0.3483], ["O", "4a", 0.3509, 0.0469, 0.7621], ["O", "4a", 0.4253, 0.4227, 0.088]]}}, "values": {"formation_energy_eV_per_atom": -2.689, "energy_above_hull_meV_per_atom": 18, "cohesive_energy_eV_per_atom": 6.78, "band_gap_eV": 2.66, "gap_is_direct": false, "least_direct_gap_eV": 2.68, "density_g_per_cm3": 7.74, "volume_Å3_per_atom": 12.65, "magnetic_order": "none", "formation_energy_with_spin_orbit_eV_per_atom": -2.685, "band_gap_with_spin_orbit_eV": 2.61, "least_direct_gap_with_spin_orbit_eV": 2.61, "dimensions_of_bonding": 3, "is_polar": true, "nearest_neighbours_Å": {"Ta–O": 1.85, "Ge–O": 1.88}, "neighbours": {"Ge": "4 O (3 at 1.88 to 2.04 and 1 at 2.72 Å) [GeO₃ trigonal pyramid; 1 more O at 2.94 Å]", "Ta1 and Ta2": "6 O at 1.85 to 2.18 Å [TaO₆ octahedron, uneven bonds, angles 76 to 100°]", "O1": "1 Ta at 1.95 Å and 2 Ge at 2.01 and 2.04 Å", "O2 and O5": "2 Ta at 1.85 to 2.00 Å (148 to 152° apart)", "O3 and O4": "3 Ta at 1.96 to 2.18 Å", "O6": "1 Ta at 1.85 Å and 2 Ge at 1.88 and 2.72 Å"}, "shortest_distances_of_other_pairs_Å": {"Ta–Ta": 3.33, "Ge–Ge": 3.34, "Ge–Ta": 3.46}, "lowest_mixture_of_other_formulas": [{"formula": "Ta2O5", "space_group": "C2/c", "share_of_atoms": 0.778, "formation_energy_eV_per_atom": -3.09, "structure_is_by_analogy": true}, {"formula": "GeO2", "space_group": "P4_2/mnm", "share_of_atoms": 0.167, "formation_energy_eV_per_atom": -1.818, "structure_is_from": "the Materials Project"}, {"formula": "Ge", "share_of_atoms": 0.056}], "energy_above_that_mixture_meV_per_atom": 18}, "notes_on_the_results": {"notes": ["Through its 4 O, Ge shares edges with 2 Ge, and corners with 4 Ta. Through its 6 O, each Ta shares an edge with 1 Ta, and corners with 2 Ge and 6 Ta (Ta–O–Ta 122 to 152°).", "The formation energy is relative to diamond Ge, bcc Ta and O₂ molecules.", "The relaxed crystal is itself among the listed phases, one built by analogy with a form of SnTa₂O₆.", "No moments survive from a start with parallel spins.", "The band gap is indirect, from a point near k = (1, 0.11, 0) to a point near k = (1, 0.22, −0.12). At their nearest, the two edges' k-points lie 0.20 Å⁻¹ apart. The least direct gap lies at a point near k = (1, 0.18, 0). Here k is in the reciprocal axes of the conventional cell."]}, "run_times": {"relaxation_and_ground_state": ["The learned potential PET-MAD, first guess at the structure, which DFT may not use (18 atoms): 12 s on 4 vCPUs (Intel Xeon).", "r²SCAN single point, 2 runs (18 atoms): 11 s (32 k-points) and 19 s (36 k-points, spin-polarised) on 4 vCPUs (AMD EPYC).", "r²SCAN single point (18 atoms, 192 k-points): 11 s on 16 vCPUs (AMD EPYC).", "r²SCAN relaxation (18 atoms, 36 k-points, 7 steps): 8 s on 16 vCPUs (AMD EPYC).", "r²SCAN single point with band energies (18 atoms, 36 k-points, bands at 93 k-points): 11 s on 16 vCPUs (AMD EPYC).", "r²SCAN single point with band energies, 2 runs (18 atoms, 36 k-points): 16 s (bands at 15 k-points) and 24 s (bands at 36 k-points) on 4 vCPUs (AMD EPYC).", "r²SCAN+SOC single point with band energies (18 atoms, 32 k-points, bands at 14 k-points): 15 s on 16 vCPUs (AMD EPYC).", "Together these used 17 vCPU-minutes."]}}